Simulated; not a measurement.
{"formula": "MnRhZnGa", "space_group": "F-43m", "property": "magnetic moments under pressure", "method": {"name": "r²SCAN, from cells of slightly less and more volume with the shape and atoms relaxed, at 0 K", "program": "dft", "known_error": "In our tests of r²SCAN on three strongly magnetic metals, the net moment's fall with pressure was within 12% of the measured one in two of them, but three times too small in YFe₂, and in 29 crystals whose d ln m/d ln V was 1 or more, another meta-GGA found no magnetic order in half, and typically differed by a factor of two in the rest."}, "notes": ["The remaining notes are on the crystal's structure and ground state.", "r²SCAN can give a metal moments that are too large, or that the real one lacks, and can choose the wrong order."], "caution": "Some of these results are doubtful; see the notes after them.", "structure": {"cell": {"a": 6.033}, "sites": [["Mn", "4a", 0, 0, 0], ["Rh", "4b", 0.5, 0.5, 0.5], ["Zn", "4c", 0.25, 0.25, 0.25], ["Ga", "4d", 0.75, 0.75, 0.75]], "relaxed_in": "r²SCAN", "starting_structure": "a calculated one from the Open Quantum Materials Database"}, "values": {"log_moment_slope_with_log_volume": 0.56, "hydrostatic_bulk_modulus_GPa": 149}, "ground_state": {"method": "r²SCAN", "program": "dft", "energy_above_hull_meV_per_atom": 15, "magnetic_order": "ferromagnetic"}, "notes_on_the_results": {"notes": ["With 2% less and more volume (steps of 0.02 in ln V), and the shape and atoms relaxed, in the same magnetic order, the pressure changes by +3.12 and −2.85 GPa, which is a bulk modulus of 149 GPa.", "The integral of the spin density's size, which is 1.11 μB per atom, changes by −1.16% when squeezed and by +1.09% when stretched, so d ln m/d ln V is 0.56. The net moment changes by −0.043 and +0.040 μB per formula unit.", "In this method a strain lowers the structure's energy, so it is mechanically unstable, and these results are for it with its symmetry kept."]}, "run_times": {"this_property": ["r²SCAN relaxation in a fixed cell, 3 runs (4 atoms, 16×16×16 k-mesh, spin-polarised, 1 step): 8 to 11 s each on 16 vCPUs (Intel Xeon), summing to 28 s."]}}